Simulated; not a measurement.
{"material": "amorphous SiO₂/largely crystalline HfO₂ with an oxide layer of 50% Dy and 50% Lu", "family": "dipole layers between amorphous silica and largely crystalline hafnia", "design": {"dopant": "Lu", "codopant": "Dy", "share": 50}, "added_cations_1e14_per_cm2": {"Dy": 3.63, "Lu": 3.63}, "method": "Learned potentials made this structure. NEP89 quenched the two films, and PET-MAD relaxed them, and then, with every mass set to 25 u, melted the middle of the stack at 5000 K, held it at 3200 K for 4.5 ps, cooled it to 1400 K in 9 ps and then to 100 K, and relaxed it. r²SCAN in our DFT code at 500 eV (PAW, Γ point, dipole correction) then relaxed it for up to 12 steps, towards 0.12 eV/Å. Atoms tagged 0 stayed where the potentials put them, and those tagged 2 moved as one body. The undoped stacks' and crystalline oxides' values were calculated beforehand in our DFT code, with the same PAW files. A threshold shift is the vacuum step of a blank, which is the same stack with a layer of HfO₂, less this stack's. The learned potential is poor for open 4f shells, so it melted Y in place of Dy, and only the DFT relaxation tells the two apart. There Dy is trivalent, with its 4f electrons held in the core, so their levels are left out of the gap.", "check_against_measurements": "This method missed its check: for six elements, differences between mean shifts were 0.32 V off, where 0.25 was allowed and predicting no change gives 0.44. That supports a large change's direction, and not its size. The other quantities are unchecked. Measured with Dy alone, in other stacks: about −0.25 V from a 1 nm cap, of which an unknown share reached the interface (Van Elshocht et al., Journal of Vacuum Science and Technology B 27, 209, 2009). No measured shift was compared for Lu.", "limits": "There is no silicon channel, gate metal or fixed charge, and the layer was put at the interface by hand. The potentials have no explicit long-range electrostatics. PET-MAD's energies favour large dipoles more than r²SCAN's do, so it probably exaggerates differences between layers. The slab's free faces can set its gap. The melt's height is fixed by an assumed volume for each oxide, which the added thickness mostly repeats.", "note": "This is one small glass. Its step scatters from glass to glass by 0.6 to 1.2 V, depending on the layer, so only the mean of many is a prediction. A state's shares are as our DFT code divides it among the atoms, and another division would give other shares.", "caution": "Some of these results are doubtful; see the notes after them.", "zero_of_the_shifts": "The blank only adds HfO₂ to HfO₂, which should shift nothing, yet its vacuum step lies 0.26 ± 0.05 V from that of the stack with no layer, for an unknown cause. So the zero of these shifts is unsure by about that much, and those from the blank were mostly more negative than the measured ones.", "threshold_shift_of_all_cells_V": {"mean": -0.386, "standard_error": 0.072, "cells": 128, "mean_from_the_stack_with_no_layer": -0.121}, "r2SCAN": {"vacuum_step_hafnia_less_silica_eV": -1.426, "slab_gap_eV": 4.022, "highest_filled_state_shares": {"O": 0.89, "Si": 0.0, "Hf": 0.02, "Lu": 0.08, "Dy": 0.01}, "lowest_empty_state_shares": {"O": 0.4, "Si": 0.0, "Hf": 0.6, "Lu": 0.0, "Dy": 0.0}, "threshold_shift_V": -0.396, "largest_force_left_eV_per_angstrom": 0.109, "dopants": {"Dy": {"effective_coordination_number": 5.37, "oxygen_bond_angstrom": 2.269, "share_of_its_oxygens_on_Si": 0.5, "share_of_its_oxygens_on_Hf": 0.55}, "Lu": {"effective_coordination_number": 4.57, "oxygen_bond_angstrom": 2.162, "share_of_its_oxygens_on_Si": 0.69, "share_of_its_oxygens_on_Hf": 0.25}}, "Si_O_Si_bridges": 40, "oxygens_on_one_Si": 16, "O_O_bonds": 0}, "structure_from_the_learned_potentials": {"cell_angstrom": [10.5, 10.5, 29.0], "elements": "O O Si O O O O O O Si Si Si Si O O Si O Si O O O Si Si O O Si O O Si O O O O Si O Si Si O O Si O O O O O O O O Si O O O Si O O O O Si Si Si Si O Si Si O O O O O Si O O Hf O O Hf O Hf Hf O O O Hf Hf O O Hf O Hf O Hf O O O Hf O Hf O O O O O Hf O O O O O O O O O O O O O O O O Hf O O Hf Hf O O O Hf O O Hf Hf O O O Hf O O Hf Hf O Hf Hf Hf Lu O O O O O O Dy O Lu O O O Lu Lu Dy Dy Dy O O", "tags": "11001001010010001110111011101010100111100110100101100101011000010011101021212121212121112222221211111221222211121111211111121122221122221221212211111111111111111111", "positions_angstrom": [[0.114, 1.49, 12.574], [4.258, 8.609, 9.826], [0.344, 5.976, 6.143], [9.718, 9.804, 5.332], [3.121, 2.446, 12.357], [4.152, 6.838, 7.83], [7.251, 0.693, 5.216], [9.639, 6.292, 11.512], [0.529, 8.757, 7.45], [5.583, 5.095, 11.953], [0.458, 9.596, 8.822], [3.5, 6.407, 6.403], [2.145, 9.751, 15.274], [6.832, 5.11, 6.693], [0.654, 3.058, 7.874], [5.507, 4.121, 6.561], [8.626, 10.414, 11.733], [8.264, 9.435, 10.433], [8.066, 5.708, 9.158], [6.113, 8.684, 7.835], [1.544, 2.328, 10.284], [5.097, 3.346, 9.66], [8.24, 6.356, 10.716], [4.323, 5.068, 5.946], [1.751, 8.303, 14.621], [2.912, 9.092, 10.64], [5.168, 10.221, 18.071], [5.189, 3.599, 8.069], [0.451, 2.07, 9.171], [5.562, 2.706, 5.689], [8.186, 2.45, 12.208], [8.28, 10.356, 7.419], [7.085, 10.259, 9.686], [6.818, 10.139, 8.102], [4.544, 0.043, 5.299], [2.909, 1.768, 10.936], [8.334, 2.291, 15.824], [4.71, 5.981, 13.022], [9.603, 9.295, 9.604], [5.759, 1.071, 5.853], [3.595, 9.379, 7.45], [2.261, 5.629, 13.819], [3.97, 2.23, 9.813], [9.48, 6.137, 7.072], [5.834, 3.687, 12.77], [8.721, 3.647, 7.423], [3.735, 7.748, 5.441], [1.619, 8.967, 9.708], [0.486, 8.895, 5.816], [9.573, 1.941, 10.06], [7.748, 7.962, 10.775], [1.92, 6.02, 6.62], [4.563, 8.34, 8.254], [8.595, 1.189, 14.677], [1.916, 9.595, 5.371], [4.817, 4.709, 10.552], [0.292, 7.362, 5.246], [3.772, 5.554, 14.377], [6.587, 2.437, 12.018], [8.717, 0.44, 5.948], [3.476, 9.358, 5.822], [0.119, 4.393, 5.664], [10.071, 3.192, 6.658], [9.36, 1.512, 11.621], [9.642, 1.796, 5.946], [0.574, 0.648, 8.446], [2.687, 8.15, 11.919], [3.036, 0.153, 11.057], [9.78, 2.227, 16.654], [8.234, 5.179, 7.56], [4.069, 4.14, 15.085], [5.866, 0.78, 7.449], [6.64, 5.858, 22.258], [5.96, 1.193, 12.853], [4.892, 6.971, 21.967], [8.441, 6.861, 19.241], [6.639, 4.485, 23.73], [6.146, 1.642, 18.364], [1.393, 3.194, 23.358], [8.311, 7.355, 17.322], [3.142, 4.485, 23.728], [6.49, 0.376, 20.112], [8.392, 8.444, 23.354], [3.168, 0.516, 18.19], [1.394, 9.7, 21.771], [1.209, 0.074, 18.258], [8.182, 3.791, 19.722], [10.174, 0.357, 20.198], [3.14, 5.858, 22.255], [3.141, 9.735, 23.73], [10.141, 0.611, 22.254], [10.141, 4.488, 23.73], [3.142, 2.044, 23.784], [6.642, 7.294, 23.782], [1.193, 4.523, 19.529], [1.393, 4.449, 21.774], [2.917, 3.602, 16.913], [9.108, 10.227, 17.835], [4.255, 2.1, 17.496], [2.199, 2.403, 15.439], [4.282, 4.89, 17.685], [8.39, 4.449, 21.775], [8.392, 3.194, 23.357], [10.094, 5.723, 20.088], [10.142, 2.046, 23.782], [3.14, 7.294, 23.78], [4.892, 1.723, 21.967], [10.142, 7.297, 23.782], [10.166, 3.166, 19.744], [3.022, 5.481, 20.101], [8.467, 4.908, 18.111], [8.39, 9.699, 21.77], [8.191, 8.922, 15.117], [0.89, 7.868, 17.982], [9.982, 6.592, 15.103], [4.948, 7.183, 18.761], [8.391, 6.974, 21.966], [6.926, 5.696, 20.134], [8.193, 1.862, 18.978], [8.594, 5.542, 16.049], [3.019, 8.686, 19.341], [6.94, 2.014, 16.577], [10.329, 1.564, 18.459], [6.641, 0.608, 22.257], [4.065, 6.869, 15.363], [6.116, 3.394, 19.345], [10.141, 9.737, 23.723], [1.392, 8.444, 23.354], [4.891, 9.696, 21.773], [1.393, 1.726, 21.967], [8.341, 10.011, 19.648], [1.019, 9.085, 19.592], [4.892, 4.447, 21.772], [6.642, 2.044, 23.783], [6.642, 9.735, 23.729], [4.892, 8.442, 23.356], [1.799, 2.629, 18.438], [8.391, 1.725, 21.966], [3.141, 0.609, 22.258], [4.956, 5.241, 19.449], [1.391, 6.974, 21.965], [5.068, 9.064, 19.714], [10.14, 5.86, 22.258], [4.892, 3.193, 23.356], [7.429, 10.213, 13.678], [1.662, 5.114, 17.646], [6.386, 2.658, 10.41], [5.758, 8.997, 14.156], [0.696, 10.441, 15.466], [9.635, 8.349, 19.881], [6.942, 6.077, 15.314], [9.929, 8.7, 16.378], [7.058, 8.4, 19.601], [3.858, 8.338, 13.654], [2.978, 9.473, 16.654], [3.435, 0.572, 20.1], [8.562, 3.747, 15.169], [6.484, 7.945, 15.866], [0.334, 1.813, 14.623], [0.626, 6.817, 13.241], [4.1, 2.055, 14.094], [2.932, 7.16, 17.537], [7.017, 5.704, 11.599], [3.199, 10.427, 14.234]]}, "structure_after_r2SCAN": {"cell_angstrom": [10.5, 10.5, 29.0], "elements": "O O Si O O O O O O Si Si Si Si O O Si O Si O O O Si Si O O Si O O Si O O O O Si O Si Si O O Si O O O O O O O O Si O O O Si O O O O Si Si Si Si O Si Si O O O O O Si O O Hf O O Hf O Hf Hf O O O Hf Hf O O Hf O Hf O Hf O O O Hf O Hf O O O O O Hf O O O O O O O O O O O O O O O O Hf O O Hf Hf O O O Hf O O Hf Hf O O O Hf O O Hf Hf O Hf Hf Hf Lu O O O O O O Dy O Lu O O O Lu Lu Dy Dy Dy O O", "tags": "11001001010010001110111011101010100111100110100101100101011000010011101021212121212121112222221211111221222211121111211111121122221122221221212211111111111111111111", "positions_angstrom": [[0.213, 1.421, 12.4], [4.262, 8.607, 9.819], [0.344, 5.976, 6.143], [9.718, 9.804, 5.332], [3.155, 2.379, 12.329], [4.152, 6.838, 7.83], [7.251, 0.693, 5.216], [9.582, 6.234, 11.402], [0.529, 8.757, 7.45], [5.542, 5.03, 11.877], [0.458, 9.596, 8.822], [3.5, 6.407, 6.403], [2.13, 9.577, 15.029], [6.832, 5.11, 6.693], [0.654, 3.058, 7.874], [5.507, 4.121, 6.561], [8.649, 10.429, 11.678], [8.262, 9.444, 10.402], [8.004, 5.731, 9.122], [6.113, 8.684, 7.835], [1.595, 2.358, 10.234], [5.106, 3.272, 9.631], [8.168, 6.366, 10.666], [4.323, 5.068, 5.946], [1.585, 8.147, 14.449], [2.906, 9.046, 10.646], [5.35, 9.904, 17.694], [5.189, 3.599, 8.069], [0.474, 2.076, 9.158], [5.562, 2.706, 5.689], [8.26, 2.504, 12.126], [8.28, 10.356, 7.419], [7.074, 10.271, 9.682], [6.818, 10.139, 8.102], [4.544, 0.043, 5.299], [2.921, 1.72, 10.9], [8.364, 2.178, 15.584], [4.575, 5.86, 12.907], [9.583, 9.265, 9.561], [5.759, 1.071, 5.853], [3.595, 9.379, 7.45], [2.058, 5.236, 13.514], [4.025, 2.111, 9.79], [9.48, 6.137, 7.072], [5.896, 3.66, 12.697], [8.721, 3.647, 7.423], [3.735, 7.748, 5.441], [1.59, 8.932, 9.732], [0.486, 8.895, 5.816], [9.579, 1.956, 10.001], [7.732, 7.988, 10.791], [1.92, 6.02, 6.62], [4.563, 8.34, 8.254], [8.752, 1.176, 14.38], [1.916, 9.595, 5.371], [4.768, 4.621, 10.504], [0.292, 7.362, 5.246], [3.538, 5.298, 14.129], [6.663, 2.433, 11.942], [8.717, 0.44, 5.948], [3.476, 9.358, 5.822], [0.119, 4.393, 5.664], [10.071, 3.192, 6.658], [9.39, 1.507, 11.555], [9.642, 1.796, 5.946], [0.574, 0.648, 8.446], [2.756, 8.066, 11.905], [2.997, 0.11, 11.036], [9.844, 2.214, 16.373], [8.234, 5.179, 7.56], [3.968, 3.911, 14.825], [5.866, 0.78, 7.449], [6.794, 5.616, 21.965], [6.054, 1.149, 12.732], [5.045, 6.729, 21.674], [8.61, 6.667, 19.022], [6.793, 4.242, 23.438], [6.276, 1.42, 18.134], [1.547, 2.952, 23.066], [8.512, 7.242, 17.136], [3.296, 4.243, 23.436], [6.628, 0.155, 19.819], [8.546, 8.202, 23.061], [3.335, 0.298, 17.808], [1.548, 9.457, 21.479], [1.397, -0.094, 18.025], [8.33, 3.603, 19.411], [10.319, 0.183, 19.911], [3.294, 5.616, 21.963], [3.295, 9.492, 23.437], [10.295, 0.369, 21.961], [10.295, 4.245, 23.438], [3.295, 1.802, 23.492], [6.795, 7.052, 23.49], [1.346, 4.257, 19.268], [1.547, 4.206, 21.482], [3.059, 3.401, 16.706], [9.316, 10.036, 17.575], [4.44, 1.893, 17.22], [2.358, 1.997, 15.419], [4.448, 4.66, 17.425], [8.543, 4.207, 21.483], [8.546, 2.952, 23.065], [10.23, 5.476, 19.815], [10.295, 1.804, 23.49], [3.294, 7.051, 23.488], [5.045, 1.48, 21.675], [10.295, 7.055, 23.489], [10.281, 2.947, 19.418], [3.184, 5.265, 19.811], [8.539, 4.773, 17.831], [8.544, 9.456, 21.477], [8.273, 8.96, 15.072], [1.021, 7.667, 17.718], [9.833, 6.431, 14.789], [5.111, 6.981, 18.459], [8.545, 6.731, 21.674], [7.074, 5.496, 19.872], [8.321, 1.656, 18.677], [8.375, 5.518, 15.814], [3.144, 8.396, 19.132], [7.048, 1.576, 16.309], [10.452, 1.354, 18.129], [6.795, 0.366, 21.965], [3.691, 6.564, 15.163], [6.27, 3.199, 19.054], [10.294, 9.495, 23.431], [1.546, 8.202, 23.062], [5.045, 9.454, 21.48], [1.547, 1.483, 21.674], [8.504, 9.81, 19.36], [1.167, 8.881, 19.296], [5.046, 4.204, 21.48], [6.796, 1.802, 23.491], [6.796, 9.493, 23.436], [5.046, 8.2, 23.064], [1.968, 2.444, 18.25], [8.545, 1.483, 21.674], [3.295, 0.366, 21.966], [5.122, 5.044, 19.166], [1.545, 6.732, 21.673], [5.169, 8.858, 19.429], [10.294, 5.617, 21.966], [5.046, 2.951, 23.063], [7.457, 10.149, 13.614], [1.8, 4.902, 17.405], [6.442, 2.646, 10.34], [5.737, 9.068, 14.307], [0.725, 10.315, 15.326], [9.797, 8.153, 19.652], [6.716, 6.316, 15.374], [10.121, 8.414, 16.058], [7.2, 8.21, 19.288], [3.998, 8.126, 13.643], [3.068, 9.244, 16.338], [3.736, 0.287, 19.712], [8.164, 3.683, 15.075], [6.627, 8.227, 16.11], [0.478, 1.679, 14.447], [0.593, 6.659, 13.008], [4.18, 1.77, 13.983], [3.045, 6.873, 17.338], [6.918, 5.764, 11.539], [3.147, 10.234, 13.961]]}, "notes_on_the_results": {"known_limit": "Where our DFT code holds a lanthanide's 4f shell in the core, it uses pslibrary's PAW files with an added f projector. That projector was set by agreement with VASP, so a repeat in VASP isn't wholly independent. "}, "run_times": ["melt and quench of 2 cells with the learned potential PET-MAD, 64 runs (164 atoms): 3,044 to 5,144 s each on 4 vCPUs (AMD EPYC).", "r²SCAN relaxation in our DFT code, 128 runs (164 atoms): 127 to 1,263 s each on 16 vCPUs (AMD EPYC, Intel Xeon).", "HSE06 single point in our DFT code, 4 runs (164 atoms): 567 to 900 s each on 16 vCPUs (AMD EPYC)."]}